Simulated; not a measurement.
{"formula": "C30H30N4O8", "space_group": "P-1", "property": "electric field gradients and quadrupole couplings", "method": {"name": "r²SCAN+rVV10", "program": "dft", "known_error": "In our tests on 74 crystals, 83 quadrupole couplings of various elements lay typically 10% from the measured ones, and within 25% four times in five, though small ones can be far off."}, "notes": ["The gradients are for atoms at rest. Vzz is the tensor's principal value of largest size. A coupling is the size of eQVzz/h, for the isotope's tabulated quadrupole moment Q (Stone, IAEA, INDC(NDS)-0833, 2021). A site's number counts its element's sites in the structure's order.", "Our tests had no ²H, and no ¹⁴N in a molecule. Where water or a CH₃, NH₃ or NH₄ group turns, a measured coupling is an average, and can be far smaller."], "caution": "Some of these results are doubtful; see the notes after them.", "values": {"sites": {"C1": {"Vzz_1e21_V_per_m2": 2.09, "asymmetry": 0.16}, "C2": {"Vzz_1e21_V_per_m2": 2.21, "asymmetry": 0.16}, "C3": {"Vzz_1e21_V_per_m2": -3.29, "asymmetry": 0.21}, "C4": {"Vzz_1e21_V_per_m2": 3.32, "asymmetry": 0.78}, "C5": {"Vzz_1e21_V_per_m2": 3.82, "asymmetry": 0.47}, "C6": {"Vzz_1e21_V_per_m2": 4.34, "asymmetry": 0.23}, "C7": {"Vzz_1e21_V_per_m2": -0.61, "asymmetry": 0.86}, "C8": {"Vzz_1e21_V_per_m2": 1.73, "asymmetry": 0.47}, "C9": {"Vzz_1e21_V_per_m2": 2.86, "asymmetry": 0.19}, "C10": {"Vzz_1e21_V_per_m2": 0.98, "asymmetry": 0.44}, "C11": {"Vzz_1e21_V_per_m2": -3.31, "asymmetry": 0.98}, "C12": {"Vzz_1e21_V_per_m2": -2.28, "asymmetry": 0.44}, "C13": {"Vzz_1e21_V_per_m2": 3.75, "asymmetry": 0.51}, "C14": {"Vzz_1e21_V_per_m2": 0.81, "asymmetry": 0.22}, "C15": {"Vzz_1e21_V_per_m2": 4.17, "asymmetry": 0.28}, "H1": {"Vzz_1e21_V_per_m2": 2.81, "asymmetry": 0.09, "isotope": "2H", "quadrupole_coupling_size_MHz": 0.194, "highest_NQR_line_MHz": 0.15}, "H2": {"Vzz_1e21_V_per_m2": 2.85, "asymmetry": 0.07, "isotope": "2H", "quadrupole_coupling_size_MHz": 0.197, "highest_NQR_line_MHz": 0.151}, "H3": {"Vzz_1e21_V_per_m2": 1.58, "asymmetry": 0.33, "isotope": "2H", "quadrupole_coupling_size_MHz": 0.109, "highest_NQR_line_MHz": 0.091}, "H4": {"Vzz_1e21_V_per_m2": 2.71, "asymmetry": 0.03, "isotope": "2H", "quadrupole_coupling_size_MHz": 0.187, "highest_NQR_line_MHz": 0.142}, "H5": {"Vzz_1e21_V_per_m2": 3.13, "asymmetry": 0.14, "isotope": "2H", "quadrupole_coupling_size_MHz": 0.216, "highest_NQR_line_MHz": 0.17}, "H6": {"Vzz_1e21_V_per_m2": 2.77, "asymmetry": 0.03, "isotope": "2H", "quadrupole_coupling_size_MHz": 0.192, "highest_NQR_line_MHz": 0.145}, "H7": {"Vzz_1e21_V_per_m2": 2.81, "asymmetry": 0.03, "isotope": "2H", "quadrupole_coupling_size_MHz": 0.194, "highest_NQR_line_MHz": 0.147}, "H8": {"Vzz_1e21_V_per_m2": 2.84, "asymmetry": 0.07, "isotope": "2H", "quadrupole_coupling_size_MHz": 0.196, "highest_NQR_line_MHz": 0.151}, "H9": {"Vzz_1e21_V_per_m2": 2.75, "asymmetry": 0.02, "isotope": "2H", "quadrupole_coupling_size_MHz": 0.19, "highest_NQR_line_MHz": 0.143}, "H10": {"Vzz_1e21_V_per_m2": 2.78, "asymmetry": 0.07, "isotope": "2H", "quadrupole_coupling_size_MHz": 0.192, "highest_NQR_line_MHz": 0.148}, "H11": {"Vzz_1e21_V_per_m2": 2.86, "asymmetry": 0.05, "isotope": "2H", "quadrupole_coupling_size_MHz": 0.198, "highest_NQR_line_MHz": 0.151}, "H12": {"Vzz_1e21_V_per_m2": 2.77, "asymmetry": 0.03, "isotope": "2H", "quadrupole_coupling_size_MHz": 0.191, "highest_NQR_line_MHz": 0.145}, "H13": {"Vzz_1e21_V_per_m2": 2.79, "asymmetry": 0.02, "isotope": "2H", "quadrupole_coupling_size_MHz": 0.193, "highest_NQR_line_MHz": 0.146}, "H14": {"Vzz_1e21_V_per_m2": 2.76, "asymmetry": 0.07, "isotope": "2H", "quadrupole_coupling_size_MHz": 0.19, "highest_NQR_line_MHz": 0.146}, "H15": {"Vzz_1e21_V_per_m2": 2.63, "asymmetry": 0.09, "isotope": "2H", "quadrupole_coupling_size_MHz": 0.182, "highest_NQR_line_MHz": 0.14}, "O1": {"Vzz_1e21_V_per_m2": 11.5, "asymmetry": 0.12, "isotope": "17O", "quadrupole_coupling_size_MHz": 7.11, "highest_NQR_line_MHz": 2.13}, "O2": {"Vzz_1e21_V_per_m2": -12.5, "asymmetry": 0.63, "isotope": "17O", "quadrupole_coupling_size_MHz": 7.74, "highest_NQR_line_MHz": 2.18}, "O3": {"Vzz_1e21_V_per_m2": 15.1, "asymmetry": 0.69, "isotope": "17O", "quadrupole_coupling_size_MHz": 9.36, "highest_NQR_line_MHz": 2.61}, "O4": {"Vzz_1e21_V_per_m2": -12.9, "asymmetry": 0.35, "isotope": "17O", "quadrupole_coupling_size_MHz": 7.97, "highest_NQR_line_MHz": 2.34}, "N1": {"Vzz_1e21_V_per_m2": -4.81, "asymmetry": 0.14, "Vzz_axis": "at 88° to its shortest bond (to C)", "isotope": "14N", "quadrupole_coupling_size_MHz": 2.38, "highest_NQR_line_MHz": 1.87}, "N2": {"Vzz_1e21_V_per_m2": -9.0, "asymmetry": 0.03, "Vzz_axis": "at 57° to its shortest bond (to C)", "isotope": "14N", "quadrupole_coupling_size_MHz": 4.45, "highest_NQR_line_MHz": 3.37}}}, "structure": {"cell": {"a": 7.29, "b": 9.558, "c": 9.861, "alpha": 87.89, "beta": 88.5, "gamma": 66.7}, "sites": [["C", "2i", 0.0347, 0.1219, 0.441], ["C", "2i", 0.0593, 0.8635, 0.4329], ["C", "2i", 0.0957, 0.9849, 0.3732], ["C", "2i", 0.2014, 0.3117, 0.1147], ["C", "2i", 0.2021, 0.5695, 0.0533], ["C", "2i", 0.2156, 0.8139, 0.9716], ["C", "2i", 0.2456, 0.4154, 0.0181], ["C", "2i", 0.2516, 0.6611, 0.9508], ["C", "2i", 0.2714, 0.8948, 0.8729], ["C", "2i", 0.27, 0.4249, 0.5685], ["C", "2i", 0.3275, 0.3637, 0.8928], ["C", "2i", 0.3399, 0.6, 0.8261], ["C", "2i", 0.3648, 0.8221, 0.7534], ["C", "2i", 0.4374, 0.9032, 0.6469], ["C", "2i", 0.4445, 0.388, 0.6637], ["H", "2i", 0.0614, 0.2167, 0.3945], ["H", "2i", 0.1044, 0.7587, 0.3779], ["H", "2i", 0.1084, 0.4846, 0.226], ["H", "2i", 0.1482, 0.8638, 0.0668], ["H", "2i", 0.1972, 0.0561, 0.2096], ["H", "2i", 0.1709, 0.3698, 0.604], ["H", "2i", 0.1837, 0.5476, 0.5611], ["H", "2i", 0.2468, 1.0128, 0.8873], ["H", "2i", 0.3265, 0.3844, 0.4676], ["H", "2i", 0.3585, 0.2476, 0.8659], ["H", "2i", 0.3955, 0.0224, 0.6706], ["H", "2i", 0.3755, 0.8972, 0.5487], ["H", "2i", 0.4, 0.1515, 0.3623], ["H", "2i", 0.453, 0.5619, 0.3736], ["H", "2i", 0.4722, 0.7343, 0.321], ["O", "2i", 0.1186, 0.3729, 0.2306], ["O", "2i", 0.1256, 0.6222, 0.1665], ["O", "2i", 0.195, 0.9617, 0.2522], ["O", "2i", 0.2363, 0.1783, 0.0912], ["N", "2i", 0.3739, 0.4495, 0.7994], ["N", "2i", 0.3966, 0.6773, 0.7308]], "relaxed_in": "r²SCAN+rVV10", "starting_structure": "a measured one from the Crystallography Open Database"}, "ground_state": {"method": "r²SCAN+rVV10", "program": "dft", "energy_above_hull_meV_per_atom": 166, "magnetic_order": "none"}, "notes_on_the_results": {"notes": ["By Löwdin's projections, N1's p orbital along the axis of Vzz holds 1.45 electrons, and the two across it 1.19 each on average; N2's p orbital along the axis of Vzz holds 1.60 electrons, and the two across it 1.17 each on average. These counts move charge from anions to cations, so they compare only between sites with like neighbours, and to about 0.03 electron. In our tests such counts followed large changes of a gradient, but not always those of about 10%.", "Where the asymmetry is near 1, Vzz's sign and axis say little.", "The remaining notes are on the crystal's structure and ground state.", "Its volume ends 8% smaller than in the measured structure from which it began. The calculation leaves out thermal and zero-point expansion.", "In our tests on crystals of molecules, so narrow a gap in r²SCAN+rVV10 was typically 25 to 40% narrower than HSE06's, which may itself be too narrow."]}, "run_times": {"this_property": ["r²SCAN+rVV10 single point with electric field gradients (72 atoms, 72 k-points): 33 s on 16 vCPUs (AMD EPYC).", "r²SCAN+rVV10 single point (72 atoms, 72 k-points): 78 s on 16 vCPUs (Intel Xeon).", "Together these used 30 vCPU-minutes."]}}